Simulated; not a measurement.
{"formula": "ZrRu", "space_group": "Pm-3m", "property": "Seebeck coefficient against doping and temperature", "of": {"carriers": "holes"}, "method": {"name": "Boltzmann equation at a constant relaxation time, on r²SCAN's bands with spin–orbit coupling", "program": "The DFT code and BoltzTraP2 26.3.1", "known_error": "In our tests on six undoped semimetals at 300 K, it had the wrong sign in four, and missed the measured coefficients by 9 to 177 μV/K. In later tests with the DFT code on ScAs and WSi₂, whose bands overlap by over 1 eV, it had the right signs, and missed their small coefficients by up to 7 μV/K. Our only test on a doped crystal whose bands overlap by over 0.1 eV in r²SCAN was Cu₃SbSe₄, which is really a semiconductor, and there it missed measured coefficients by up to 340 μV/K."}, "notes": ["Each mass is that of one parabolic band with as many holes and the same conductivity or Seebeck coefficient. Those are of the holes alone, and count the undoped crystal's own among them.", "While one sign of carrier conducts, the coefficient depends on how the relaxation time changes with energy, and not on its length. The second set of values has scattering in proportion to the density of states, which in doped crystals missed measurements by more, nearly always falling short, and sometimes had the wrong sign. Among undoped semimetals it had the measured sign in CoSi, NbP, NbAs, TaAs and ScAs, but on r²SCAN's bands not in Fe₂VAl.", "Doping only moves the Fermi level in the static crystal's bands, which is crude at 10²¹ per cm³. Phonon drag and polarons are left out, and whether the crystal can be so doped or so heated isn't calculated."], "caution": "Some of these results are doubtful; see the notes after them.", "values": {"net_doping_per_cm3": [1e+18, 1e+19, 1e+20, 1e+21], "seebeck_coefficient_microvolt_per_K": {"300 K": [4, 4, 4, 4], "600 K": [7, 7, 7, 8], "900 K": [8, 8, 9, 11]}, "seebeck_coefficient_with_scattering_by_density_of_states_microvolt_per_K": {"300 K": [4, 4, 4, 4], "600 K": [10, 10, 9, 8], "900 K": [17, 17, 17, 13]}, "conductivity_over_relaxation_time_1e18_per_ohm_m_s": {"300 K": [460, 460, 460, 480], "600 K": [470, 470, 470, 480], "900 K": [470, 470, 470, 490]}, "undoped_seebeck_coefficient_microvolt_per_K": {"300 K": 4, "600 K": 7, "900 K": 8}, "undoped_seebeck_coefficient_with_scattering_by_density_of_states_microvolt_per_K": {"300 K": 4, "600 K": 10, "900 K": 17}, "undoped_conductivity_over_relaxation_time_1e18_per_ohm_m_s": {"300 K": 460, "600 K": 470, "900 K": 470}, "undoped_carriers_of_each_sign_per_cm3": {"300 K": 3.2e+21, "600 K": 3.3e+21, "900 K": 3.3e+21}, "fermi_level_below_the_valence_band_top_eV": {"300 K": [0.72, 0.72, 0.73, 0.8], "600 K": [0.72, 0.72, 0.73, 0.8], "900 K": [0.73, 0.73, 0.73, 0.8]}, "conductivity_mass_in_electron_masses": {"300 K": [0.32, 0.32, 0.32, 0.33], "600 K": [0.32, 0.32, 0.32, 0.33], "900 K": [0.33, 0.33, 0.33, 0.34]}, "seebeck_mass_in_electron_masses": {"300 K": [1.0, 1.0, 1.0, 1.0], "600 K": [0.95, 0.95, 0.96, 0.98], "900 K": [0.93, 0.93, 0.93, 0.96]}, "highest_power_factor_over_relaxation_time_1e10_W_per_m_K2_s": {"300 K": 0.98, "600 K": 3.4, "900 K": 5.9}, "doping_at_that_power_factor_per_cm3": {"300 K": 1e+21, "600 K": 1e+21, "900 K": 1e+21}, "seebeck_coefficient_at_that_power_factor_microvolt_per_K": {"300 K": 4, "600 K": 8, "900 K": 11}, "overlap_of_these_bands_eV": 1.77}, "structure": {"cell": {"a": 3.259}, "sites": [["Zr", "1a", 0, 0, 0], ["Ru", "1b", 0.5, 0.5, 0.5]], "relaxed_in": "r²SCAN", "starting_structure": "a measured one from the Crystallography Open Database"}, "ground_state": {"method": "r²SCAN", "program": "dft", "energy_above_hull_meV_per_atom": 0, "magnetic_order": "none"}, "notes_on_the_results": {"notes": ["The undoped crystal's own electrons and holes change the coefficient by 10 μV/K or more up to 10²¹ per cm³ at 300 K, up to 10²¹ at 600 K and up to 10²¹ at 900 K, and the second set's often at heavier doping and lower temperature too. Those values hang on the overlap, and on giving electrons and holes the same relaxation time. HSE06 gives these bands no gap.", "The bands have an overlap of 1.77 eV, against an overlap of 1.77 eV without spin–orbit coupling. A narrow gap or an overlap can change much with the method, and these results with it.", "Within 0.3 eV of their top, the valence bands have maxima at M (3 valleys). Valleys with a barrier of under 15 meV between them count as one.", "BoltzTraP2 interpolated the bands from 766 k-points that symmetry leaves distinct, and misses further points in and around the overlap by about 3 meV.", "If the real crystal has a gap, even HSE06 may leave it too narrow or closed, since the structure was relaxed without one, which can move the bonds that set it.", "The undoped values hang on the overlap, and the coefficient above all on the assumption that electrons and holes have the same relaxation time.", "The highest power factor is sought among the dopings of 10¹⁷ to 10²¹ per cm³ that give the coefficient the carriers' own sign, and leave the Fermi level within 0.5 eV of the overlap. At 300, 600 and 900 K it is still rising at one of those limits. At 300, 600 and 900 K its coefficient is under 100 μV/K in size, so the carriers' own conduction of heat would leave a poor thermoelectric."]}, "run_times": {"this_property": ["r²SCAN+SOC single point with band energies, 4 runs (2 atoms, 1,458 k-points): from 10 s (bands at 55 k-points) to 16 s (bands at 241 k-points) on 4 vCPUs (AMD EPYC), summing to 54 s.", "BoltzTraP2, band interpolation and Boltzmann transport (2 atoms, 7 bands, 766 irreducible k-points): 69 s on 4 vCPUs (AMD EPYC).", "BoltzTraP2, band interpolation and search for valleys (2 atoms, 7 bands, 766 irreducible k-points): 59 s on 4 vCPUs (AMD EPYC).", "Together these used 12 vCPU-minutes."]}}